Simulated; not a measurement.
{"material": "amorphous SiO₂/largely crystalline HfO₂ with an oxide layer of Ag, at 10.9×10¹⁴ cations/cm²", "family": "thinner and thicker dipole layers between amorphous silica and largely crystalline hafnia", "design": {"dopant": "Ag", "codopant": null, "share": 50, "cations": 12}, "added_cations_1e14_per_cm2": {"Ag": 10.88}, "method": "Learned potentials made this structure. NEP89 quenched the two films, and PET-MAD relaxed them, and then, with every mass set to 25 u, melted the middle of the stack at 5000 K, held it at 3200 K for 4.5 ps, cooled it to 1400 K in 9 ps and then to 100 K, and relaxed it. r²SCAN at 500 eV (PAW, Γ point, dipole correction) then relaxed it for up to 12 steps, towards 0.12 eV/Å. Atoms tagged 0 stayed where the potentials put them, and those tagged 2 moved as one body. The undoped stacks' and crystalline oxides' values were calculated beforehand in the DFT code, with the same PAW files. A threshold shift is the vacuum step of a blank, which is the same stack with a layer of HfO₂, less this stack's. The blank's layer has as many cations as this one. What HSE06 adds to the blank is taken from a blank with eight. No cell was tested for whether bonds still join the silica to the hafnia.", "check_against_measurements": "At this dose the method failed its check. With La, Al and Y, mean shifts from the blank were 0.37 V off, where predicting no shift gives 0.29, though the three came out in the measured order. From the stack with no layer, which wasn't the check's zero, they were 0.20 V off. The measured values were interpolated or scaled from other doses, and the other elements and quantities are unchecked at this one. No measured shift was compared for Ag.", "limits": "There is no silicon channel, gate metal or fixed charge, and the layer was put at the interface by hand. The potentials have no explicit long-range electrostatics. PET-MAD's energies favour large dipoles more than r²SCAN's do, so it probably exaggerates differences between layers. The slab's free faces can set its gap. The melt's height is fixed by an assumed volume for each oxide, which the added thickness mostly repeats.", "note": "This is one small glass. Its step scatters from glass to glass by 0.6 to 1.2 V, depending on the layer, so only the mean of many is a prediction. A state's shares are as the DFT code divides it among the atoms, and another division would give other shares.", "zero_of_the_shifts": "The blank only adds HfO₂ to HfO₂, which should shift nothing, yet its vacuum step lies 0.41 ± 0.05 V from that of the stack with no layer, for an unknown cause. So the zero of these shifts is unsure by about that much, and those from the blank were mostly more negative than the measured ones.", "threshold_shift_of_all_cells_V": {"mean": -1.134, "standard_error": 0.082, "cells": 111, "mean_from_the_stack_with_no_layer": -0.73}, "r2SCAN": {"vacuum_step_hafnia_less_silica_eV": -0.506, "slab_gap_eV": 1.238, "highest_filled_state_shares": {"O": 0.34, "Si": 0.01, "Hf": 0.01, "Ag": 0.63}, "lowest_empty_state_shares": {"O": 0.34, "Si": 0.02, "Hf": 0.02, "Ag": 0.62}, "threshold_shift_V": -1.289, "largest_force_left_eV_per_angstrom": 0.09, "dopants": {"Ag": {"effective_coordination_number": 3.1, "oxygen_bond_angstrom": 2.317, "share_of_its_oxygens_on_Si": 0.36, "share_of_its_oxygens_on_Hf": 0.75}}, "Si_O_Si_bridges": 44, "oxygens_on_one_Si": 8, "O_O_bonds": 0}, "structure_from_the_learned_potentials": {"cell_angstrom": [10.5, 10.5, 30.0], "elements": "O O O O O O O O O O Si O O Si O Si O Si Si Si O O Si O Si Si O O O O O O O O O Si Si Si Si O O O O Si Si Si Si O O O O O O Si O Si Si Si O Si Si O O O Si O O O O O O O O O Hf O O Hf O O O O Hf Hf O Hf Hf O O O O O O O Hf Hf Hf O O O Hf O O O O Hf O O O O O Hf Hf O O O O Hf O O O Hf Hf O O Hf Hf O O O Hf O Hf O O Hf Hf O Hf O Hf O O O Ag Ag Ag Ag Ag O O O Ag Ag Ag O O Ag O Ag Ag Ag", "tags": "111111010110011001101100110001111110100000001100101011010100010101000000212212122222111121121111122112211112221212222211212122112222211111212211111111111111111111", "positions_angstrom": [[5.707, 3.305, 15.443], [4.335, 9.44, 13.449], [8.776, 10.264, 11.001], [1.193, 2.37, 11.949], [4.261, 4.551, 13.447], [0.827, 10.467, 10.995], [4.453, 9.65, 7.149], [9.952, 0.841, 13.093], [8.537, 1.467, 6.7], [9.195, 6.496, 11.416], [4.625, 8.002, 12.763], [7.376, 3.233, 5.387], [0.946, 4.693, 7.389], [4.222, 4.421, 11.826], [5.685, 0.457, 11.11], [6.876, 3.673, 9.311], [5.668, 2.308, 6.912], [5.744, 1.697, 12.199], [1.337, 3.508, 10.815], [7.638, 4.477, 6.428], [7.726, 4.525, 10.399], [7.02, 2.089, 9.682], [7.037, 1.801, 6.172], [3.736, 7.984, 9.208], [0.952, 0.847, 12.341], [10.083, 10.195, 9.97], [4.227, 7.091, 6.801], [0.634, 2.072, 6.981], [2.06, 8.692, 7.282], [7.878, 9.721, 13.469], [5.882, 7.41, 13.649], [3.313, 7.143, 12.707], [7.37, 1.66, 12.623], [10.446, 4.318, 10.885], [7.69, 6.163, 15.14], [10.15, 5.696, 7.413], [6.253, 6.898, 15.146], [1.544, 3.213, 7.718], [5.978, 0.838, 9.56], [6.539, 0.26, 5.796], [0.088, 8.867, 9.115], [5.784, 6.479, 8.778], [7.687, 3.846, 7.926], [4.573, 2.698, 8.038], [3.644, 0.29, 13.965], [4.844, 7.031, 10.027], [0.469, 8.68, 7.533], [9.09, 5.178, 6.288], [5.308, 8.07, 11.225], [5.279, 3.87, 8.953], [4.68, 1.426, 13.39], [10.352, 9.984, 6.757], [2.697, 4.228, 11.296], [8.431, 0.353, 12.514], [9.738, 0.863, 8.887], [4.592, 4.415, 15.043], [5.798, 6.813, 7.17], [9.2, 5.274, 10.411], [4.536, 1.378, 8.994], [9.944, 0.983, 7.287], [3.575, 8.362, 7.619], [3.528, 0.475, 15.564], [6.461, 5.6, 6.342], [2.116, 0.39, 13.345], [6.073, 9.755, 7.012], [5.257, 3.138, 11.594], [9.519, 5.755, 8.906], [6.605, 8.215, 6.86], [3.15, 3.108, 7.378], [6.627, 10.364, 8.428], [1.504, 2.949, 9.306], [10.481, 7.232, 7.016], [4.579, 1.267, 22.795], [9.883, 5.546, 20.906], [1.076, 7.988, 24.185], [1.074, 9.242, 22.602], [4.651, 4.526, 18.779], [6.325, 5.404, 23.084], [3.678, 2.113, 18.353], [1.079, 6.516, 22.797], [6.325, 4.029, 24.555], [8.073, 9.244, 22.602], [9.826, 5.405, 23.085], [4.578, 2.736, 24.186], [7.954, 9.74, 18.548], [2.879, 3.882, 17.873], [2.529, 0.607, 17.403], [8.48, 3.554, 19.136], [8.076, 6.519, 22.795], [10.235, 5.464, 18.152], [1.132, 9.677, 16.536], [1.079, 3.991, 22.605], [7.57, 5.943, 18.029], [6.266, 10.294, 20.876], [1.004, 5.966, 19.666], [1.308, 9.346, 20.51], [7.124, 7.904, 18.078], [2.828, 1.589, 24.612], [2.826, 4.03, 24.563], [1.145, 0.106, 18.93], [8.074, 5.37, 19.999], [9.821, 1.59, 24.612], [2.828, 6.84, 24.613], [0.394, 8.021, 19.286], [6.222, 5.465, 20.843], [9.252, 6.039, 16.47], [9.562, 1.115, 17.415], [6.326, 9.28, 24.56], [8.077, 1.272, 22.786], [4.576, 6.519, 22.793], [2.964, 8.058, 20.384], [9.824, 0.154, 23.086], [4.332, 6.111, 19.932], [6.325, 6.838, 24.612], [9.826, 6.84, 24.611], [4.582, 9.243, 22.6], [4.573, 3.992, 22.604], [2.826, 0.154, 23.085], [0.321, 6.309, 15.305], [9.402, 3.894, 16.216], [1.075, 1.267, 22.802], [4.436, 9.468, 20.181], [4.578, 7.988, 24.184], [9.867, 10.224, 20.925], [2.826, 9.281, 24.554], [8.076, 2.738, 24.181], [10.119, 9.65, 17.82], [1.445, 2.415, 17.041], [8.076, 3.996, 22.599], [6.331, 1.587, 24.609], [8.075, 7.989, 24.186], [9.825, 4.032, 24.556], [6.328, 0.152, 23.084], [2.658, 6.025, 18.37], [8.023, 7.548, 20.018], [8.068, 9.437, 20.545], [10.074, 3.113, 17.942], [3.224, 4.118, 15.872], [1.076, 2.74, 24.189], [3.965, 10.035, 18.362], [2.827, 5.402, 23.089], [9.821, 9.281, 24.557], [9.055, 8.025, 17.018], [2.713, 5.444, 20.93], [1.065, 4.016, 15.036], [9.923, 6.294, 13.36], [2.165, 7.706, 16.979], [5.425, 1.384, 16.713], [6.576, 3.74, 17.686], [2.884, 0.131, 20.977], [5.076, 5.876, 15.59], [1.213, 3.823, 19.168], [1.988, 6.83, 14.202], [1.655, 2.462, 20.831], [7.516, 10.01, 15.596], [6.247, 8.116, 16.244], [5.399, 7.805, 19.279], [9.941, 1.044, 15.304], [4.704, 5.657, 10.899], [7.702, 7.858, 12.116], [7.845, 2.954, 14.948], [4.457, 2.804, 20.561]]}, "structure_after_r2SCAN": {"cell_angstrom": [10.5, 10.5, 30.0], "elements": "O O O O O O O O O O Si O O Si O Si O Si Si Si O O Si O Si Si O O O O O O O O O Si Si Si Si O O O O Si Si Si Si O O O O O O Si O Si Si Si O Si Si O O O Si O O O O O O O O O Hf O O Hf O O O O Hf Hf O Hf Hf O O O O O O O Hf Hf Hf O O O Hf O O O O Hf O O O O O Hf Hf O O O O Hf O O O Hf Hf O O Hf Hf O O O Hf O Hf O O Hf Hf O Hf O Hf O O O Ag Ag Ag Ag Ag O O O Ag Ag Ag O O Ag O Ag Ag Ag", "tags": "111111010110011001101100110001111110100000001100101011010100010101000000212212122222111121121111122112211112221212222211212122112222211111212211111111111111111111", "positions_angstrom": [[5.447, 3.129, 15.439], [4.349, 9.389, 13.419], [8.767, 10.202, 10.978], [1.157, 2.405, 11.971], [4.212, 4.52, 13.383], [0.835, 10.517, 10.925], [4.453, 9.65, 7.149], [9.943, 0.8, 13.022], [8.537, 1.467, 6.7], [9.151, 6.551, 11.36], [4.53, 7.971, 12.665], [7.376, 3.233, 5.387], [0.946, 4.693, 7.389], [4.225, 4.386, 11.774], [5.676, 0.422, 11.088], [6.876, 3.673, 9.311], [5.668, 2.308, 6.912], [5.74, 1.659, 12.173], [1.319, 3.52, 10.807], [7.638, 4.477, 6.428], [7.725, 4.519, 10.4], [7.02, 2.087, 9.675], [7.037, 1.801, 6.172], [3.736, 7.984, 9.208], [0.94, 0.854, 12.291], [10.072, 10.186, 9.956], [4.227, 7.091, 6.801], [0.634, 2.072, 6.981], [2.06, 8.692, 7.282], [7.888, 9.665, 13.471], [5.714, 7.213, 13.507], [3.158, 7.22, 12.516], [7.356, 1.591, 12.596], [10.442, 4.35, 10.883], [7.561, 6.01, 14.947], [10.15, 5.696, 7.413], [6.126, 6.745, 15.0], [1.544, 3.213, 7.718], [5.978, 0.838, 9.56], [6.539, 0.26, 5.796], [0.088, 8.867, 9.115], [5.784, 6.479, 8.778], [7.687, 3.846, 7.926], [4.573, 2.698, 8.038], [3.629, 0.239, 13.893], [4.832, 7.02, 10.012], [0.469, 8.68, 7.533], [9.09, 5.178, 6.288], [5.293, 8.082, 11.177], [5.279, 3.87, 8.953], [4.658, 1.382, 13.338], [10.352, 9.984, 6.757], [2.706, 4.212, 11.231], [8.421, 0.289, 12.492], [9.738, 0.863, 8.887], [4.441, 4.306, 14.986], [5.798, 6.813, 7.17], [9.185, 5.292, 10.407], [4.536, 1.378, 8.994], [9.944, 0.983, 7.287], [3.575, 8.362, 7.619], [3.451, 0.389, 15.476], [6.461, 5.6, 6.342], [2.124, 0.354, 13.238], [6.073, 9.755, 7.012], [5.272, 3.109, 11.566], [9.519, 5.755, 8.906], [6.605, 8.215, 6.86], [3.15, 3.108, 7.378], [6.627, 10.364, 8.428], [1.504, 2.949, 9.306], [10.481, 7.232, 7.016], [4.378, 1.019, 22.549], [9.67, 5.333, 20.69], [0.876, 7.74, 23.938], [0.873, 8.994, 22.355], [4.44, 4.385, 18.504], [6.125, 5.155, 22.838], [3.452, 1.978, 18.198], [0.878, 6.268, 22.551], [6.124, 3.781, 24.308], [7.872, 8.996, 22.356], [9.625, 5.157, 22.838], [4.378, 2.488, 23.94], [7.762, 9.563, 18.306], [2.658, 3.74, 17.656], [2.341, 0.468, 17.232], [8.25, 3.374, 18.94], [7.875, 6.271, 22.548], [10.024, 5.264, 17.981], [0.926, 9.579, 16.297], [0.879, 3.743, 22.358], [7.393, 5.759, 17.804], [6.07, 10.1, 20.64], [0.801, 5.748, 19.496], [1.133, 9.111, 20.286], [6.958, 7.713, 17.851], [2.627, 1.341, 24.366], [2.625, 3.782, 24.317], [0.999, -0.132, 18.717], [7.865, 5.22, 19.784], [9.621, 1.342, 24.366], [2.628, 6.592, 24.366], [0.216, 7.793, 19.073], [6.01, 5.268, 20.596], [9.121, 5.847, 16.273], [9.39, 0.948, 17.334], [6.125, 9.032, 24.314], [7.876, 1.024, 22.54], [4.376, 6.271, 22.547], [2.799, 7.841, 20.125], [9.623, -0.094, 22.839], [4.121, 5.944, 19.687], [6.124, 6.59, 24.365], [9.626, 6.592, 24.364], [4.382, 8.995, 22.353], [4.373, 3.743, 22.357], [2.625, -0.094, 22.838], [0.274, 6.092, 15.2], [9.246, 3.707, 16.025], [0.875, 1.019, 22.555], [4.267, 9.271, 19.948], [4.377, 7.74, 23.938], [9.68, 10.013, 20.67], [2.626, 9.033, 24.307], [7.876, 2.49, 23.934], [9.95, 9.462, 17.619], [1.256, 2.244, 16.8], [7.876, 3.748, 22.352], [6.13, 1.339, 24.363], [7.875, 7.74, 23.939], [9.624, 3.784, 24.31], [6.128, -0.097, 22.838], [2.424, 5.841, 18.163], [7.84, 7.373, 19.796], [7.876, 9.264, 20.31], [9.863, 2.951, 17.784], [2.992, 4.063, 15.677], [0.876, 2.492, 23.942], [3.853, 9.919, 18.151], [2.626, 5.154, 22.843], [9.621, 9.033, 24.311], [8.923, 7.826, 16.826], [2.525, 5.221, 20.689], [0.878, 3.721, 14.702], [9.817, 6.28, 13.302], [1.916, 7.529, 16.743], [5.319, 1.092, 16.832], [6.39, 3.489, 17.622], [2.695, -0.098, 20.738], [4.97, 5.746, 15.542], [1.001, 3.62, 18.964], [1.904, 6.696, 14.012], [1.598, 2.208, 20.588], [7.399, 10.045, 15.578], [6.144, 8.012, 16.026], [5.226, 7.62, 19.034], [9.934, 0.975, 15.225], [4.711, 5.651, 10.891], [7.601, 7.811, 12.144], [7.542, 2.595, 15.094], [4.387, 2.627, 20.306]]}, "run_times": ["melt and quench of 2 cells with the learned potential PET-MAD, 64 runs (162 atoms): 2,714 to 6,648 s each on 4 vCPUs (AMD EPYC, Intel Xeon).", "r²SCAN relaxation, 126 runs (162 atoms): 126 to 1,139 s each on 16 vCPUs (AMD EPYC, Intel Xeon).", "HSE06 single point, 3 runs (162 atoms): 479 to 527 s each on 16 vCPUs (AMD EPYC)."]}